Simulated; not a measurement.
{"material": "amorphous Si₄₅N₃₉C₁₆ at 2.666 g/cm³", "nominal_atomic_percent": {"C": 16.0, "N": 39.0, "Si": 45.0}, "how_its_cells_were_made": "Learned potentials (NEPs) cooled 6 melts of about 100 atoms (starting temperature 4000 to 4600 K) at 8.8 to 41 K/ps, at the stated density. Of several coolings of each, the amorphous one of lowest energy was annealed by the learned potential PET-MAD. The amorphous ones were 1 from NEP89 and 5 from the NEP fitted to PBEsol. VASP, in r²SCAN+rVV10 without spin, then relaxed each glass's atoms at 0 K. Springs hindered gas molecules from forming while it was hot. The density is an input. So fast a quench leaves far more dangling bonds than a real film has, and the composition may really crystallise or unmix.", "cell": "Number 4 of 6. One cell's values scatter about the glass's.", "atoms_in_the_cell": {"C": 16, "N": 40, "Si": 46}, "structure": {"method": "A learned potential's quench, last relaxed in r²SCAN+rVV10 by our DFT code.", "cubic_cell_side_angstrom": 10.839, "positions_angstrom": {"C": [[9.71, 8.74, 6.33], [0.16, 9.29, 1.33], [0.86, 5.77, 3.04], [10.0, 3.28, 3.73], [0.6, 1.21, 7.68], [2.13, 6.28, 2.34], [1.78, 3.12, 2.14], [4.75, 6.67, 3.97], [0.24, 6.76, 10.58], [2.51, 8.32, 10.55], [2.89, 2.21, 9.68], [4.78, 4.23, 2.55], [2.77, 4.26, 4.73], [10.79, 5.59, 6.1], [7.27, 5.89, 0.62], [2.08, 7.39, 5.26]], "N": [[5.6, 10.43, 2.15], [8.12, 8.31, 8.44], [7.64, 2.2, 6.75], [7.6, 4.34, 2.46], [1.36, 7.5, 7.8], [2.69, 0.34, 1.35], [8.42, 8.6, 0.24], [8.68, 0.32, 7.97], [0.22, 0.83, 2.74], [0.57, 1.09, 10.75], [8.01, 4.25, 5.09], [10.03, 4.25, 0.82], [5.73, 8.64, 10.3], [7.53, 10.21, 4.54], [3.88, 4.01, 8.17], [4.38, 6.62, 6.92], [7.5, 3.43, 10.38], [3.66, 9.05, 7.95], [8.5, 10.65, 2.12], [5.38, 4.2, 5.71], [7.1, 6.21, 10.07], [7.06, 0.38, 10.7], [4.0, 1.54, 3.38], [0.93, 4.31, 9.04], [2.84, 5.08, 0.04], [4.33, 10.6, 10.29], [3.61, 1.05, 7.02], [3.05, 9.14, 2.74], [6.86, 1.93, 3.2], [4.71, 9.27, 5.45], [6.09, 10.55, 7.07], [10.74, 9.45, 9.21], [9.81, 0.79, 5.34], [6.67, 4.75, 7.73], [6.8, 7.9, 5.9], [9.35, 4.93, 8.88], [1.59, 1.66, 4.91], [5.8, 1.82, 8.78], [10.08, 3.22, 6.71], [5.11, 2.05, 0.73]], "Si": [[7.28, 7.92, 9.95], [10.6, 4.5, 7.69], [4.44, 4.84, 4.35], [9.31, 10.03, 4.91], [9.4, 9.57, 8.1], [4.95, 4.99, 7.21], [8.17, 7.81, 6.83], [2.62, 2.65, 3.89], [8.05, 3.25, 3.64], [1.24, 1.57, 9.26], [7.01, 0.99, 7.72], [3.91, 10.71, 2.7], [5.27, 2.42, 2.47], [7.09, 0.18, 3.04], [6.45, 2.04, 10.39], [5.74, 10.18, 0.34], [4.39, 10.26, 6.93], [10.55, 10.42, 10.65], [6.97, 3.73, 6.32], [0.13, 4.18, 2.37], [9.89, 7.72, 0.93], [2.93, 7.63, 7.02], [9.53, 1.56, 6.92], [5.16, 7.48, 5.53], [3.72, 1.19, 0.1], [8.26, 4.37, 0.9], [2.06, 9.35, 1.29], [0.96, 8.05, 9.39], [1.99, 6.6, 0.47], [10.81, 1.67, 4.24], [3.08, 7.5, 3.55], [1.26, 1.46, 1.53], [10.11, 10.22, 2.69], [6.41, 9.62, 5.66], [7.61, 4.79, 9.15], [0.41, 7.44, 6.26], [6.23, 5.4, 2.11], [8.43, 10.37, 0.44], [1.48, 5.54, 4.85], [4.06, 9.01, 9.67], [1.93, 1.35, 6.55], [4.18, 2.23, 8.28], [9.71, 4.23, 5.34], [3.03, 4.57, 1.76], [10.55, 5.04, 10.16], [2.64, 4.08, 9.46]]}}, "density": {"method": "It's an input.", "g_per_cm3": 2.67}, "pressure": {"method": "The static pressure at that density, in r²SCAN+rVV10 by our DFT code.", "known_error": "It was within 1.5 GPa of VASP's in 19 films. It depends on the quench, and isn't a prediction of a deposited film's stress.", "gpa": -8.0}, "thermal_conductivity": {"method": "Calculated by the harmonic theory of Allen and Feldman, in r²SCAN+rVV10 without spin, by our plane-wave PAW DFT code. That relaxed the cell's atoms again at its volume, to 0.003 eV/Å, and found its force constants by perturbation theory, at 500 eV and the k-point (¼, ¼, ¼). They were interpolated to 4×4×4 wavevectors. The long-ranged forces of the Born charges are left out in this cell, where the filled and empty levels at that k-point, which may be a defect's, lie within 0.5 eV, and the levels there are smeared by 0.05 eV. A mode's diffusivity sums its couplings to the others by the heat flux, and we gave that sum's delta function a Gaussian's standard deviation of 1.8 meV, which is four spacings of the lower half of the modes. The modes have Bose–Einstein statistics, and the structure is frozen at every temperature. Anharmonicity, the long free paths of sound waves, any electrons' heat and a film's interfaces are left out.", "known_error": "It failed its check, and can read far too low. For 17 films of silicon nitride, silicon and carbon at room temperature, it gave a median 0.7 of the measured value, and 0.4 to 1.0 for eight in ten. It told them apart no better than one constant does. Hydrogenated silicon came out at a third of the measured value, and a bulk diamond-like carbon at under a tenth. Three carbon films read 0.8 to 1.5 at room temperature, and 0.4 to 0.9 at 100 K.", "cautions": ["Some of these results are doubtful; see the notes after them."], "at_300_k_w_per_m_k": 1.25, "along_x_y_and_z_at_300_k_w_per_m_k": [1.36, 1.1, 1.27], "by_temperature_w_per_m_k": {"100 K": 0.464, "150 K": 0.753, "200 K": 0.972, "250 K": 1.13, "300 K": 1.25, "400 K": 1.39, "500 K": 1.48, "600 K": 1.53}, "notes_on_the_results": {"cautions": ["In this cell, halving or doubling the Gaussian changes the value at 100 K by 17%."]}}, "run_times": ["r²SCAN+rVV10 relaxation, perturbation theory and Allen–Feldman sums in our DFT code (102 atoms): 538 s on 16 vCPUs (AMD EPYC)."]}